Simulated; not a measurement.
{"formula": "Cu3AuAl2", "space_group": "C2/m", "property": "relaxed structure and formation energy", "method": {"name": "r²SCAN", "program": "our DFT code", "known_error": "On alloys and other crystals with few anions or none in our tests, it missed measured formation enthalpies by 0.05 eV per atom and volumes by 1.5% on average. Its competing phases and elements may have used any of our builds. Put on one zero, their energies agreed within 0.13 meV per atom in nine of ten, but about one magnetic run in fifty ended in another state."}, "notes": ["A learned potential took the relaxation's first steps, and DFT finished it. No distortion of lower symmetry was looked for, except any that an order of spins or orbitals brings, so the crystal may be unstable against one.", "The values with spin–orbit coupling rest on a further run, with no atom moved. All the others leave it out. In our tests on six compounds, our DFT code and VASP differed by 0.01 eV per atom on average in the coupling's effect on the formation energy.", "The hull is built from a list of measured and predicted phases of these elements, in the same method. Most of those were relaxed by a learned potential and then loosely by DFT, which in a few left the potential's cell as it was.", "In our tests the cohesive energies of 22 transition metals missed by 0.4 eV per atom on average, and a compound carries its elements' errors in proportion.", "The states at the Fermi level are averaged over about 0.1 eV.", "A label such as Cu1 counts that element's sites, in the structure's order.", "The formation energy is relative to fcc Cu, fcc Au and fcc Al.", "Our list of phases has no other structure of this formula, so none was compared."], "structure": {"cell": {"a": 11.986, "b": 3.924, "c": 7.905, "beta": 119.03}, "sites": [["Cu", "4i", 0.0465, 0, 0.3878], ["Cu", "4i", 0.2868, 0, 0.6059], ["Cu", "4i", 0.3852, 0, 0.3865], ["Au", "4i", 0.137, 0, 0.1184], ["Al", "4i", 0.1981, 0, 0.839], ["Al", "4i", 0.4785, 0, 0.1596]], "relaxed_in": "r²SCAN", "before_relaxation": {"source": "a calculated one from the Alexandria database", "space_group": "C2/m", "cell": {"a": 12.119, "b": 3.967, "c": 7.982, "beta": 118.61}, "sites": [["Cu", "4i", 0.0461, 0, 0.3868], ["Cu", "4i", 0.2873, 0, 0.6066], ["Cu", "4i", 0.3854, 0, 0.3849], ["Au", "4i", 0.1372, 0, 0.1169], ["Al", "4i", 0.1981, 0, 0.8389], ["Al", "4i", 0.4791, 0, 0.159]]}}, "values": {"formation_energy_eV_per_atom": -0.179, "energy_above_hull_meV_per_atom": 95, "cohesive_energy_eV_per_atom": 3.89, "band_gap_eV": 0.0, "states_at_fermi_level_per_eV_per_atom": 0.22, "unenhanced_sommerfeld_coefficient_mJ_per_K2_per_mol_of_atoms": 0.52, "density_g_per_cm3": 9.02, "volume_Å3_per_atom": 13.54, "magnetic_order": "none", "formation_energy_with_spin_orbit_eV_per_atom": -0.19, "band_gap_with_spin_orbit_eV": 0.0, "states_at_fermi_level_with_spin_orbit_per_eV_per_atom": 0.22, "dimensions_of_bonding": 3, "is_polar": false, "nearest_neighbours_Å": {"Cu–Cu": 2.45, "Cu–Al": 2.51, "Au–Al": 2.64}, "neighbours": {"Cu1": "8 Cu at 2.51 to 2.78 Å, 3 Al (2 at 2.52 and 1 at 2.59 Å) and 1 Au at 2.82 Å", "Cu2": "8 Cu at 2.45 to 2.87 Å, 2 Al at 2.51 and 2.54 Å and 2 Au at 2.74 Å [cuboctahedron]", "Cu3": "8 Cu at 2.45 to 2.87 Å, 3 Al (2 at 2.51 and 1 at 2.53 Å) and 1 Au at 2.69 Å", "Au": "7 Al at 2.64 to 2.86 Å, 4 Cu (1 at 2.69, 2 at 2.74 and 1 at 2.82 Å) and 1 Au at 2.89 Å [cuboctahedron]", "Al1": "4 Cu (2 at 2.51, 1 at 2.54 and 1 at 2.59 Å), 3 Au (1 at 2.64 and 2 at 2.69 Å) and 5 Al (2 at 2.89, 2 at 2.97 and 1 at 3.07 Å)", "Al2": "4 Cu (1 at 2.51, 2 at 2.52 and 1 at 2.53 Å), 4 Au (2 at 2.76 and 2 at 2.86 Å) and 4 Al (1 at 2.81, 2 at 2.89 and 1 at 3.07 Å)"}, "lowest_mixture_of_other_formulas": [{"formula": "Cu3Al", "space_group": "Pmmn", "share_of_atoms": 0.4, "formation_energy_eV_per_atom": -0.199, "structure_is_from": "the Materials Project"}, {"formula": "Cu2AuAl", "space_group": "Pmmn", "share_of_atoms": 0.4, "formation_energy_eV_per_atom": -0.245, "structure_is_by_analogy": true}, {"formula": "AuAl2", "space_group": "Fm-3m", "share_of_atoms": 0.2, "formation_energy_eV_per_atom": -0.483, "structure_is_from": "the Materials Project"}], "energy_above_that_mixture_meV_per_atom": 95}, "notes_on_the_results": {"notes": ["No lower state came from starting with parallel spins."]}, "run_times": {"relaxation_and_ground_state": ["The learned potential PET-MAD, first guess at the structure, which DFT may not use (12 atoms): 14 s on 4 vCPUs (Intel Xeon).", "Our DFT code, r²SCAN single point, 2 runs (12 atoms): 16 s (200 k-points, light settings) and 18 s (60 k-points, spin-polarised) on 4 vCPUs (Intel Xeon).", "Our DFT code, r²SCAN single point, 3 runs (12 atoms): from 10 s (200 k-points, spin-polarised, light settings) to 19 s (648 k-points) on 16 vCPUs (Intel Xeon), summing to 42 s.", "Our DFT code, r²SCAN relaxation, 2 runs (12 atoms): 21 s (240 k-points, 5 steps) and 51 s (648 k-points, 7 steps) on 16 vCPUs (Intel Xeon).", "Our DFT code, r²SCAN single point with band energies (12 atoms, 288 k-points, bands at 386 k-points): 24 s on 16 vCPUs (Intel Xeon).", "Our DFT code, r²SCAN single point with density of states (12 atoms, 120 k-points, 960-point k-mesh for the density of states): 23 s on 16 vCPUs (Intel Xeon).", "Our DFT code, r²SCAN+SOC single point with density of states (12 atoms, 120 k-points, 960-point k-mesh for the density of states): 30 s on 16 vCPUs (AMD EPYC).", "Together these used 54 vCPU-minutes."]}}